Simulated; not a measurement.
{"formula": "Li3Tl2NiO6", "space_group": "C2/m", "property": "magnetic ground state among collinear orders", "method": {"name": "r²SCAN+U (U = 2.4 eV on Ni)", "program": "dft", "known_error": "On oxides and halides with a U in our tests, it told rightly whether a magnet has a net moment or is an antiferromagnet in 158 of 184, missed measured ordered moments by 0.3 μB on average, and gave an order to 10 of 11 that really have none. Its competing phases and elements may have used any of our builds. Put on one zero, their energies agreed within 0.13 meV per atom in nine of ten, but about one magnetic run in fifty ended in another state."}, "notes": ["The moments are spins alone, and a site's is that within a sphere whose radius is about 0.4 of its atom's shortest bond.", "A label such as O1 counts that element's sites, in the structure's order.", "The values with spin–orbit coupling rest on a further run, with no atom moved and the spins started along c. All the others leave it out.", "In our tests on oxides, the gap in r²SCAN with a U missed measured ones by 0.5 eV on average, and was about as often too wide as too narrow."], "caution": "Some of these results are doubtful; see the notes after them.", "structure": {"cell": {"a": 5.41, "b": 9.812, "c": 5.117, "beta": 107.11}, "sites": [["Li", "2a", 0, 0, 0], ["Li", "4g", 0, 0.3687, 0], ["Tl", "4h", 0, 0.1707, 0.5], ["Ni", "2d", 0, 0.5, 0.5], ["O", "4i", 0.2829, 0, 0.7283], ["O", "8j", 0.225, 0.3533, 0.7426]], "relaxed_in": "r²SCAN+U (U = 2.4 eV on Ni)", "starting_structure": "a calculated one from the Alexandria database"}, "values": {"magnetic_order": "antiferromagnetic", "kind_of_order_is_decided_in_this_method": true, "net_moment_μB_per_formula_unit": 0.0, "site_moments_μB": {"Ni": [1.0, -1.0], "O1": [0.07, -0.07], "O2": [0.03, -0.03]}, "with_spin_orbit": {"sizes_of_spin_moments_μB": {"Ni": 0.99}}, "without_it_on_the_same_k_points": {"sizes_of_spin_moments_μB": {"Ni": 1.0}}, "list_of_orders": [{"order": "the ground state's order (spins opposed in all of the Ni–Ni pairs at 5.12 Å, none at 5.41 Å and all at 5.60 Å)", "energy_meV_per_magnetic_atom": -1.7}, {"order": "spins opposed in none of the Ni–Ni pairs at 5.12 Å, all at 5.41 Å and half at 5.60 Å", "energy_meV_per_magnetic_atom": -1.7}, {"order": "spins opposed in all of the Ni–Ni pairs at 5.12 Å, none at 5.41 Å and none at 5.60 Å", "energy_meV_per_magnetic_atom": -1.3}, {"order": "spins opposed in all of the Ni–Ni pairs at 5.12 Å, all at 5.41 Å and half at 5.60 Å", "energy_meV_per_magnetic_atom": -0.7}, {"order": "parallel spins", "energy_meV_per_magnetic_atom": 0}]}, "ground_state": {"method": "r²SCAN+U", "program": "dft", "energy_above_hull_meV_per_atom": 68}, "notes_on_the_results": {"notes": ["By their coarse meshes of k-points, the list's energies can be several meV off.", "Spins are opposed in all of the Ni–Ni pairs at 5.12 Å and in none at 5.41 Å.", "This is the lowest state found from seven collinear starts. The list's distances and energies, per Ni, are from rougher runs with fewer k-points, on the structure relaxed from parallel spins. With the full k-points, and relaxed only where that promised a gain, this state lies 1.8 meV per Ni below parallel spins. Relaxing this order promised next to no gain, so its structure is the one to which the parallel start relaxed. The list leaves out further states, from +0.5 up.", "The electrons with a U may settle in several states, and this is the lowest that a search found in this cell."]}}